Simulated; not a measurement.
{"formula": "Cs2NaFeCl6", "space_group": "Fm-3m", "property": "relaxed structure and ground state", "method": {"name": "vdW-DF2", "program": "VASP 6.6.1", "in_general": "The crystal is relaxed with density functional theory in VASP, a plane-wave PAW code, using vdW-DF2, a nonlocal van der Waals functional, with spin. DFT starts from a learned potential's guess (PET-MAD or PET-OMat) where that lies near the starting structure, and from the starting structure too where the guess goes far. A few collinear magnetic orders are tried wherever a moment survives, and the relaxation keeps the starting symmetry unless such an order lowers it. All this is at 0 K, for perfectly ordered crystals, without zero-point energy, spin–orbit coupling or a Hubbard U. VASP gives the energies, forces and stresses, and our own optimiser moves the atoms and the cell, with the stress corrected for the finite cutoff.", "caveats": ["This functional's exchange is a GGA's, which makes a magnetic insulator's gap far too narrow, or closes it. In our test rev-vdW-DF2 gave NiCl₂ 1.0 eV, where HSE06 gave 4.2."]}, "notes": ["This functional's exchange is a GGA's, which makes a magnetic insulator's gap far too narrow, or closes it. In our test rev-vdW-DF2 gave NiCl₂ 1.0 eV, where HSE06 gave 4.2."], "values": {"volume_Å3_per_atom": 29.35, "density_g_per_cm3": 3.15, "formation_energy_eV_per_atom": -1.808, "band_gap_eV": 0.77, "least_direct_gap_eV": 0.77, "magnetic_order": "antiferromagnetic", "net_spin_moment_μB_per_formula_unit": 0.0, "largest_atomic_spin_moment_μB": 3.84}, "structure": {"cell": {"a": 10.55}, "sites": [["Cs", "8c", 0.25, 0.25, 0.25], ["Na", "4a", 0, 0, 0], ["Fe", "4b", 0.5, 0.5, 0.5], ["Cl", "24e", 0.2659, 0, 0]], "relaxed_in": "vdW-DF2", "starting_structure": "a measured one from the Crystallography Open Database", "before_relaxation": {"space_group": "Fm-3m", "cell": {"a": 10.34}, "sites": [["Cs", "8c", 0.25, 0.25, 0.25], ["Na", "4a", 0, 0, 0], ["Fe", "4b", 0.5, 0.5, 0.5], ["Cl", "24e", 0.2696, 0, 0]]}}, "measured": ["Measured at 300 K: a = 10.340 Å (Wei et al., Journal of Materials Chemistry C, 2017; COD 7236989). The relaxed volume is 6.2% larger. In the measured cell, the relaxed fractional coordinates put every atom within 0.04 Å of its measured place."], "notes_on_the_results": {"notes": ["Relaxed Cs₂NaFeCl₆: space group Fm-3m, 10 atoms in the primitive cell, 29.35 Å³ per atom, 3.15 g/cm³", "Neighbours: Cs has 12 Cl at 3.73 Å [CsCl₁₂ cuboctahedron]. Na has 6 Cl at 2.81 Å [NaCl₆ octahedron]. Fe has 6 Cl at 2.47 Å [FeCl₆ octahedron]. Cl has 1 Fe at 2.47 Å, 1 Na at 2.81 Å and 4 Cs at 3.73 Å.", "Formation energy: −1.808 eV per atom, from bcc Cs (space group Im-3m), bcc Na (space group Im-3m), ferromagnetic bcc Fe (space group Im-3m) and Cl₂ molecules.", "Magnetism: antiferromagnetic, with no net moment. Spins are opposed in 2/3 of the Fe–Fe pairs at 7.46 Å and in none at 10.55 Å. The spins form alternating (100) layers, 5.3 Å apart. The moments within atomic spheres, whose radii are about 0.4 of each atom's shortest bond and so grow with it, are Fe ±3.84, Cl ±0.12 μB. With these spins parallel, the net moment is 5.00 μB per formula unit, which counts the spin outside the spheres too.", "This is the lowest state found from four collinear starts. On the structure relaxed from parallel spins, rougher runs with fewer k-points give the states these energies in meV per Fe, by the share of Fe–Fe pairs that are opposed: this order (2/3 at 7.46 Å), −9.9; half at 7.46 Å, −7.9; parallel, 0; no moments, +1175. With the full k-points, and relaxed only where that promised a gain, this state lies 10.1 meV per Fe below parallel spins. Relaxing this order promised next to no gain, so its structure is the one to which the parallel start relaxed. In the list, the state at +1175 is a metal.", "Band gap (vdW-DF2): 0.77 eV, direct. That is in the zone of the magnetic cell, which is twice as large as the crystal's primitive cell and folds its bands."]}, "run_times": {"this_calculation": ["VASP, vdW-DF2 single point, 5 runs (10 atoms): from 28 s (3×3×3 k-mesh, light settings) to 76 s (4×4×4 k-mesh, spin-polarised) on 16 vCPUs, summing to 3.8 min.", "VASP, vdW-DF2 single point, 3 runs (20 atoms, 32 k-points, spin-polarised): from 95 s (light settings) to 3.8 min on 32 vCPUs (AMD EPYC), summing to 8.0 min.", "The learned potential PET-OMat, finite-difference Hessian to precondition DFT's relaxation (10 atoms): 13 s on 4 vCPUs (AMD EPYC).", "VASP, vdW-DF2 relaxation (10 atoms, 3×3×3 k-mesh, spin-polarised, 4 steps): 9.0 min on 16 vCPUs (Intel Xeon).", "VASP, vdW-DF2 single point with band energies (20 atoms, 32 k-points, bands at 86 k-points, spin-polarised): 11 min on 32 vCPUs (Intel Xeon).", "Together these used 14 vCPU-hours."]}}